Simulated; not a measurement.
{"formula": "ScRuB4", "space_group": "Cmmm", "property": "electric field gradients and quadrupole couplings", "method": {"name": "r²SCAN", "program": "dft", "known_error": "In our tests on 74 crystals, 83 quadrupole couplings of various elements lay typically 10% from the measured ones, and within 25% four times in five, though small ones can be far off."}, "notes": ["The gradients are for atoms at rest. Vzz is the tensor's principal value of largest size. A coupling is the size of eQVzz/h, for the isotope's tabulated quadrupole moment Q (Stone, IAEA, INDC(NDS)-0833, 2021). A site's number counts its element's sites in the structure's order."], "caution": "Some of these results are doubtful; see the notes after them.", "values": {"sites": {"Sc": {"Vzz_1e21_V_per_m2": 1.17, "asymmetry": 0.43, "isotope": "45Sc", "quadrupole_coupling_size_MHz": 6.23, "highest_NQR_line_MHz": 1.31}, "Ru": {"Vzz_1e21_V_per_m2": 2.62, "asymmetry": 0.26, "isotope": "101Ru", "quadrupole_coupling_size_MHz": 29.1, "highest_NQR_line_MHz": 8.62}, "B1": {"Vzz_1e21_V_per_m2": -0.85, "asymmetry": 0.59, "Vzz_axis": "along a (towards a neighbouring B)", "isotope": "11B", "quadrupole_coupling_size_MHz": 0.833, "highest_NQR_line_MHz": 0.44}, "B2": {"Vzz_1e21_V_per_m2": 0.9, "asymmetry": 0.2, "Vzz_axis": "along c", "isotope": "11B", "quadrupole_coupling_size_MHz": 0.881, "highest_NQR_line_MHz": 0.443}, "B3": {"Vzz_1e21_V_per_m2": -1.13, "asymmetry": 0.18, "Vzz_axis": "at 17° to its shortest bond (to B)", "isotope": "11B", "quadrupole_coupling_size_MHz": 1.11, "highest_NQR_line_MHz": 0.558}}}, "structure": {"cell": {"a": 7.198, "b": 9.144, "c": 3.433}, "sites": [["Sc", "4i", 0, 0.2001, 0], ["Ru", "4g", 0.3137, 0, 0], ["B", "4h", 0.1203, 0, 0.5], ["B", "4j", 0, 0.4062, 0.5], ["B", "8q", 0.2223, 0.3399, 0.5]], "relaxed_in": "r²SCAN", "starting_structure": "a calculated one, made by putting other elements into a structure from the Materials Project or the Crystallography Open Database and relaxing it with the learned potential PET-OMat"}, "ground_state": {"method": "r²SCAN", "program": "dft", "energy_above_hull_meV_per_atom": 31, "magnetic_order": "none"}, "notes_on_the_results": {"notes": ["By Löwdin's projections, B1's p orbital along the axis of Vzz holds 0.90 electrons, and the two across it 0.85 each on average; B2's p orbital along the axis of Vzz holds 0.87 electrons, and the two across it 0.88 each on average; B3's p orbital along the axis of Vzz holds 0.92 electrons, and the two across it 0.85 each on average. These counts move charge from anions to cations, so they compare only between sites with like neighbours, and to about 0.03 electron. In our tests an imbalance of under 0.2 electron followed the gradient poorly.", "At Sc and Ru, a coarser mesh of k-points may change the gradient by up to a quarter, or by 0.04 × 10²¹ V/m² where it is small.", "The remaining notes are on the crystal's structure and ground state.", "Another structure of this formula, one built by analogy with a form of LuRuB₄, in space group Pbam, lies 5 meV per atom below the crystal."]}, "run_times": {"this_property": ["r²SCAN single point with electric field gradients (12 atoms, 1,620 k-points): 10 s on 16 vCPUs (AMD EPYC).", "r²SCAN single point with electric field gradients (12 atoms, 784 k-points): 13 s on 4 vCPUs (AMD EPYC).", "r²SCAN single point (12 atoms, 784 k-points): 24 s on 4 vCPUs (AMD EPYC).", "Together these used 5.1 vCPU-minutes."]}}